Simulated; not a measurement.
{"formula": "HgZn2Se3", "space_group": "Cc", "property": "point defect", "of": {"defect": "Li on Hg's site"}, "method": {"name": "HSE06 supercell at one k-point, with the atoms held where r²SCAN+rVV10 left them after a search in PBEsol, and corrected for its size", "program": "VASP 6.6.1, with our DFT code for the band gap and the permittivities, and pydefect 0.10.1 for the correction", "known_error": "Only two deep acceptors' levels were checked, which were 0.06 and 0.13 eV deeper than measured."}, "notes": ["Charges from +1 to −1 were calculated, in a supercell of 48 atoms whose images lie 10.8 Å apart. There, at one mean-value k-point, away from Γ, VASP relaxed ten defect structures with PBEsol, and then, with r²SCAN+rVV10, the best at each charge that the defect held. A relaxation stops, often at its first step in the second functional, once it is predicted to gain under 4 meV more in the first or 8 meV in the second, and that gain is counted. One that runs out of steps may have up to 50 meV left. The size correction (after Kumagai and Oba) uses a static permittivity of 12.6 to 13.4 by axis.", "Only the nearest neighbours are listed, so longer bonds may be left out.", "A shallow level's depth isn't the hybrid's own, since the model takes its mass and permittivity from the study in r²SCAN.", "The remaining notes are on the crystal's structure and ground state.", "Without spin–orbit coupling, a narrow gap in r²SCAN+rVV10 of a compound of Sb, Te, Hg or Tl can be too wide as well as too narrow.", "With spin–orbit coupling a gap in r²SCAN+rVV10 is usually too narrow, so it needn't be nearer the real one than the gap without."], "caution": "Some of these results are doubtful; see the notes after them.", "values": {"host_band_gap_eV": 1.44, "stable_charges": [0, -1], "transition_levels": [{"charges": "0/-1", "above_valence_band_eV": 0.04, "below_conduction_band_eV": 1.4, "kind": "shallow acceptor"}]}, "structure": {"cell": {"a": 7.094, "b": 12.335, "c": 7.073, "beta": 109.09}, "sites": [["Hg", "4a", 0, 0.0873, 0], ["Zn", "4a", 0.0025, 0.417, 0.0037], ["Zn", "4a", 0.0034, 0.2545, 0.5056], ["Se", "4a", 0.1055, 0.4184, 0.3698], ["Se", "4a", 0.1379, 0.2629, 0.8726], ["Se", "4a", 0.1405, 0.0947, 0.3961]], "relaxed_in": "r²SCAN+rVV10", "starting_structure": "a calculated one from the Alexandria database"}, "ground_state": {"method": "r²SCAN+rVV10", "program": "our DFT code", "energy_above_hull_meV_per_atom": 15, "magnetic_order": "none"}, "notes_on_the_results": {"notes": ["VASP then ran HSE06 on three of the defect's structures and on the perfect cell, with the atoms held. Those are the states that were stable in r²SCAN or might become so, and the hybrid hasn't tested any other charge. The valence-band top is the perfect cell's highest level, moved by r²SCAN's step from its k-point to the true top, and the gap of 1.4 eV is HSE06's by our DFT code. These values leave out spin–orbit coupling, which narrows the ground state's gap by 0.11 eV.", "As the Fermi level rises through the gap, the defect's charge goes from 0 to −1. (0/−1) is shallow: no deeper state of its hole was found, and a hydrogen-like model with a calculated band mass of 0.45 free-electron masses binds it by roughly 0.037 eV. No positive state was found to be stable in the gap (though the crossing (+1/−1) lies only 0.04 eV inside the valence band).", "Counting from the valence-band top, the study from r²SCAN+rVV10's energies, in the same gap, has (0/−1) shallow, about 0.037 eV from the valence-band top by a hydrogen-like model.", "At a charge of −1, it has 4 Se at 2.52 Å, where Hg had 4 Se at 2.65 Å.", "In HSE06 some of the charge is in a band at a charge of 0, so that state is left out.", "These further numbers aren't settled. A state at a charge of 0 isn't counted, since some of the charge is in a band. If it is counted, then by HSE06's own states, at +1, 0 and −1, (0/−1) lies 0.17 eV above the valence-band top. The energy of so spread a hole depends on the cell. At its one k-point, the perfect crystal's highest filled level lies 0.09 eV below the valence-band top, and the hole gains up to 0.11 eV by exchange with itself."]}, "run_times": {"this_property": ["Our DFT code, r²SCAN single point, 2 runs (12 atoms): 14 s (36 k-points) and 34 s (135 k-points) on 4 vCPUs (AMD EPYC).", "Our DFT code, r²SCAN single point with band energies (12 atoms, 100 k-points, bands at 150 k-points): 22 s on 16 vCPUs (AMD EPYC).", "Our DFT code, r²SCAN single point with band energies, 2 runs (12 atoms): 22 s (4×4×4 k-mesh, bands at 4 k-points) and 26 s (100 k-points, bands at 5 k-points) on 4 vCPUs (AMD EPYC).", "Our DFT code, HSE06 single point (12 atoms, 4×4×4 k-mesh): 2.6 min on 16 vCPUs (AMD EPYC).", "Our DFT code, r²SCAN DFPT Γ-point phonons, permittivity and Born charges with their ground state (12 atoms, 100 k-points, further k-points of its own for the field's response): 3.1 min on 16 vCPUs (AMD EPYC).", "pydefect, finite-size charge corrections, 11 runs: 2 to 3 s each on 4 vCPUs, summing to 24 s.", "Its runs, timed or not, include those on the perfect crystal, and the semilocal search for the defect's structures."]}}